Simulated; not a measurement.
{"title": "A matched pair for the selective deposition of HfO₂: Hf(NO₃)₄, with aniline as the inhibitor, on Cu(111) and on HfO₂", "precursor": "Hf(NO₃)₄ [tetrakis(nitrato)hafnium]", "inhibitor": "aniline", "co-reactant": "H₂O [water]", "series": ["Selective deposition: each precursor, after aniline, on two surfaces. The first is bare Cu(111), and the second is amorphous HfO₂ with 6.7 OH per nm²", "Selective deposition: Hf(NO₃)₄ [tetrakis(nitrato)hafnium], after each inhibitor, on two surfaces. The first is bare Cu(111), and the second is amorphous HfO₂ with 6.7 OH per nm²"], "method": "Plane-wave PAW DFT, on periodic slabs. Learned potentials quenched any glass and proposed the poses and paths, and r²SCAN+rVV10 refined the lowest, so it gives the structures, bond lengths and charges. The other functionals' energies are single points on those structures, with hybrids only where the slab has a gap. A lower pose or path may exist, and only a few sorts of first reaction were searched. On a layer those were up to three sorts at what is left of the surface, and one attack on the inhibitor.", "known_errors": "Such calculations failed our test of whether they predict a measured selectivity. A kinetic rule, which we fixed beforehand, turned their energies into a call of growth on one surface, on the other, or with no selectivity. It was right for 22 of 50 published cases (44%), where always saying “no selectivity” is right for 25. Of the 25 selective cases it got 6 and had 3 backwards, and it called 9 of the other 25 selective. Where all the functionals agreed it was right for 19 of 38. On 24 further cases it got 11, as does that same guess. This tests the slabs, the energies and that rule together, and says nothing of any one energy's accuracy. The simpler comparisons of rates that are given here weren't tested themselves, and neither they nor the methods' agreement should be read as a forecast of whether or where a film grows. Each surface is one small, ideal patch, which is taken to stay as it is. A rate is that of the most reactive site that was found, however scarce, so a face with few such sites can seem as reactive as one with many. Steps, grain boundaries, dirt, later reactions, the precursor's decomposition in the gas and the growth of nuclei are left out, so a ratio of first steps' rates isn't a film's selectivity. This method's transition states missed our check against measurements: r²SCAN+rVV10 put 18 of 19, mostly of small molecules on silicon and metals, lower against the gas than experiments do, and was off by 0.38 eV on average (76% of their mean size, or 3.7 decades in a rate at 250 °C), and rev-vdW-DF2 by 0.30 eV (59%). A second check judged r²SCAN+rVV10's mean errors by pass marks that we fixed beforehand. Its measurements are mostly of small molecules, and its desorptions mostly of weakly bound ones, near 200 K. The 55 free-energy barriers to desorption from metals were 22% off, mostly too high, which passes, but is no better than guessing one value for all (rev-vdW-DF2 was 30% off, mostly too low, and misses). Without Au and Ag r²SCAN+rVV10's error is 32%, which would miss. The 31 on bare oxides and graphite were 18% off, which passes (rev-vdW-DF2 was 29% off, and misses). The 20 prefactors of desorption were 1.5 decades off, mostly too high, which only just passes, but is no better than guessing one value for all. The 16 free-energy barriers to a first reaction on metals were 26% off, mostly too low, which misses (rev-vdW-DF2 was 26% off, mostly too low, and misses). The 14 free-energy barriers to a layer's decomposition on metals were 51% off, mostly too high, which misses, and is no better than guessing one value for all (rev-vdW-DF2 was 50% off, and misses). The worst was four times too high, in a perfect layer that left its fragments no free site, and 3 more layers gave no value. The 10 chances that a precursor reacts at a collision were 4.2 decades off, too high in 8, which misses, and is no better than guessing one value for all (rev-vdW-DF2 was 4.0 decades off, too high in 8, and misses). About half of those references are our estimates from the dose that saturates a face, whereas the calculation is for its best site. The 12 chances that H₂ or CH₄ reacts at a collision with a metal were 1.6 decades off, too high in 12, which passes (rev-vdW-DF2 was 1.0 decades off, too high in 10, and passes). The 43 full layers' densities were 27% off, which misses. On metals the outcome was right for 42 of 43 molecules that react on heating, and 18 of 27 that leave whole, which misses. Another 5 of its slowest cases hadn't ended. No rate was checked for a precursor of Mo, Ru or Hf, on a native oxide, or for any precursor on a layer.", "definitions": "Energies are electronic ones, in eV, with no zero-point term. A binding energy, a top and a reaction energy count from the surface and the molecule apart, and are negative where they lie lower. A reaction's top is its highest saddle, or what stands in for one, and its products may lie higher still. Its barrier is that top above the whole molecule's bound state, as it's given. No barrier was searched between that state and the gas or a path's start, so the desorption barrier is taken as the binding's size. A reaction's values are those of the site where its path was followed, and its product may lie lower at another. A table of the fastest reaction's rates takes each method's own fastest at each temperature. But on a layer each reaction's way in from the gas was followed too, and gives the top where it's the harder step. A layer's loss counts from the intact layer, with any co-reactant apart. It's that of one of the better-held molecules, so a weaker one may go sooner, and the last ones later. A method that has no value for it is given r²SCAN+rVV10's in the fates. Those and the uptakes are a freshly dosed layer's, before any co-reactant. A star marks what is bound to the surface, and ·H a molecule or ligand that has taken up a hydrogen.", "rates": {"about": "Rates are by transition-state theory, from each named method's energies on r²SCAN+rVV10's structures, with a value for each temperature. The spread is the range of the methods' logarithms. rev-vdW-DF2 and optB88-vdW are close kin, so their agreement shows little. Gases are ideal, with their translation, rigid rotation, symmetry number and spin. Calculated vibrations are r²SCAN+rVV10's harmonic ones, of the whole molecule and of the surface's light atoms that it engages. A small imaginary one counts as real, and any under 50 cm⁻¹ is raised to that. Estimated vibrations come from a rule of ours, which turns a gas's rigid motions into soft vibrations and is fitted to calculated ones, so their prefactors are only typical ones. On 919 calculated states, most of them outside that fit, it misses the free energy's thermal part by 12% on average (about 13-fold in a rate at 280 °C), and by far more with bulky ligands, so it's shifted to match a like calculated state where there is one. For a bulky precursor that is bonded or reacting on an insulator's layer, that shift instead comes from fits of ours to how tightly its structure is held, made on about 4,000 calculated states. With each face left out in turn, they miss those states' thermal part by 5% on average (about threefold in a rate at 250 °C). They're less sure in the most crowded states, and at a top that is no saddle. On a conductor's layer the same fits are used, and are less sure, since they were made on insulators. They're corrected there by half of their mean miss on the clean face, for that precursor or else for others. Every site is taken to cover 0.2 nm², to match the calculated one, to ignore its neighbours and to trap each molecule that strikes it while it's empty. Desorption follows from that by detailed balance. “At once” marks a constant over kT/h, about 10¹³ s⁻¹, where this theory fails and no spread is given. A reaction's rate is how fast an unreacted site is converted for good, if that were its only reaction. A product can fall back until its by-product leaves, or until a further step uses it up, which is assumed to take a second. Only the time that a site spends unreacted is counted, so a rate can exceed that step's. A reaction with no barrier, whose product lies below the bound molecule, is taken straight from the gas, with no wait as that molecule, so its rate is an upper limit. A layer's group that leaves as a molecule counts as lost only once it's in the gas. An H atom that splits off an arriving molecule on a metal is assumed not to return. The rate includes the wait for a molecule, so it can't exceed the collisions, and methods that all reach that limit may still differ on the barrier. Tunnelling, other conformers and a weakly bound molecule's free gliding are left out, so the spread isn't the whole error. These are single steps on an ideal face, and not rates of growth.", "celsius": [150, 250, 350], "pressures_Pa": {"precursor": 10, "inhibitor": 100, "co-reactant": 100}}, "surfaces": {"Cu(111)": {"is": "bare Cu(111)", "work_function_eV": {"r²SCAN+rVV10": 4.93}}, "HfO₂": {"is": "amorphous HfO₂ with 6.7 OH per nm²", "note": "This is one patch of 1.2 nm² of one glass, whose sites differ from each other and from other patches'.", "slab's_band_edges_from_the_vacuum_eV": {"r²SCAN+rVV10": {"highest_filled": -5.69, "lowest_empty": -1.4}, "HSE06-D3(BJ)": {"highest_filled": -6.39, "lowest_empty": -1.07}}}}, "precursor_on_the_clean_surfaces": {"Cu(111)": {"cell": "0.88 nm², 64 atoms before the gas, 4×4 k-points and 540 eV", "doubts": ["Some of these results are doubtful; see the notes after them."], "whole_molecule": {"held_by": "5 bonds between its O and the face's Cu", "shortest_distances_Å": {"its O to the face's Cu": 1.96}, "its_most_stretched_bond": "N–O, by 22%", "bader_charge_of_the_bound_molecule_e": -1.46, "binding_energy_eV": {"r²SCAN+rVV10": -1.46, "rev-vdW-DF2": -0.7, "optB88-vdW": -1.02, "spread": "0.76 eV (52%)"}, "vibrations": "calculated", "desorption": {"log10_prefactor_per_second_at_250_C": 18.3, "log10_rate_constant_per_second": {"r²SCAN+rVV10": [1.0, 4.4, 6.6], "rev-vdW-DF2": [10.1, 11.7, 12.8], "optB88-vdW": [6.3, 8.6, 10.2], "spread": [9.1, 7.3, 6.2]}}}, "fastest_reaction_by_r²SCAN+rVV10_at_250_C": {"equation": "Hf(NO₃)₄ → HfN₄O₁₂*, with its ring open", "doubts": ["Some of these results are doubtful; see the notes after them."], "sort": "scission of its N–O bond", "bader_charge_of_the_gas's_atoms_at_its_end_e": -1.49, "reaction_energy_eV": {"r²SCAN+rVV10": -3.5, "rev-vdW-DF2": -2.69, "optB88-vdW": -3.04, "spread": "0.81 eV (23%)"}, "vibrations": "calculated", "notes_on_the_results": {"doubts": ["No barrier was found on the path to its product, so its rate is an upper limit.", "Its reaction energy is that of a lower form of the product, to which no way was calculated."]}}, "notes_on_the_results": {"doubts": ["The bound molecule has a bond far longer than in the gas (N–O, by 22%), so it's only loosely called whole."]}}, "HfO₂": {"cell": "1.19 nm², 105 atoms before the gas, 1×1 k-points and 540 eV", "doubts": ["Some of these results are doubtful; see the notes after them."], "whole_molecule": {"held_by": "1 bond between its Hf and the face's O, 1 bond between its O and the face's Hf and 3 hydrogen bonds between its O and the face's H", "shortest_distances_Å": {"its Hf to the face's O": 2.08, "its O to the face's Hf": 2.61, "its O to the face's H": 1.91}, "its_most_stretched_bond": "Hf–O, by 6%", "bader_charge_of_the_bound_molecule_e": -0.21, "binding_energy_eV": {"r²SCAN+rVV10": -2.53, "rev-vdW-DF2": -2.03, "optB88-vdW": -2.38, "HSE06-D3(BJ)": -2.46, "ωB97M-V": -2.56, "spread": "0.53 eV (21%)"}, "vibrations": "calculated", "desorption": {"log10_prefactor_per_second_at_250_C": 20.7, "log10_rate_constant_per_second": {"r²SCAN+rVV10": [-8.3, -2.8, 1.0], "rev-vdW-DF2": [-2.4, 2.0, 5.0], "optB88-vdW": [-6.6, 2.2], "HSE06-D3(BJ)": [-7.5, -2.1], "ωB97M-V": [-8.7, -3.1, 0.7]}}}, "fastest_reaction_by_r²SCAN+rVV10_at_250_C": {"equation": "O–H* + Hf(NO₃)₄ → O–Hf(NO₃)₃* + HNO₃", "sort": "exchange of its NO₃ with the face's O–H", "lengths_at_its_top_Å": {"O–H, parting": 0.97, "H–O, forming": 1.98, "Hf–O, forming": 2.17}, "reaction_energy_with_the_by_product_in_the_gas_eV": {"r²SCAN+rVV10": -1.39, "rev-vdW-DF2": -1.08, "optB88-vdW": -1.32, "HSE06-D3(BJ)": -1.43, "ωB97M-V": -1.44, "spread": "0.36 eV (26%)"}, "desorption_barrier_of_the_by_product_eV": {"r²SCAN+rVV10": 0.4, "rev-vdW-DF2": 0.23, "optB88-vdW": 0.39, "HSE06-D3(BJ)": 0.26, "ωB97M-V": 0.46, "spread": "0.23 eV (58%)"}, "vibrations": "calculated", "log10_prefactor_per_second_at_250_C": 13.1}, "other_reactions": [{"equation": "Hf(NO₃)₄ → Hf(NO₃)₃* + NO₃* (one of its paths)", "doubts": ["Some of these results are doubtful; see the notes after them."], "r²SCAN+rVV10": {"reaction_energy_eV": -2.81}, "notes_on_the_results": {"doubts": ["At 250 °C its product mostly falls back.", "Its saddle is that of one stage of the reaction, and wasn't joined to the reactants and the product, so a higher one may lie on the way."]}}, {"equation": "Hf(NO₃)₄ → Hf(NO₃)₃* + NO₃* (one of its paths)", "notes_on_the_results": {"doubts": ["No path was found."]}}], "notes_on_the_results": {"doubts": ["The lowest pose, at -2.86 eV in r²SCAN+rVV10, has one of the molecule's own bonds open. It isn't taken as the bound molecule, as a reaction's path opens such a bond on its way. That can be easy, and a molecule that settles in that pose is held more firmly, and may face higher barriers, than is given.", "No result was reached for scission of its Hf–NO₃ bond, which might be fast."]}}}, "inhibitor_on_the_clean_surfaces": {"Cu(111)": {"cell": "0.88 nm², 64 atoms before the gas, 4×4 k-points and 510 eV", "whole_molecule": {"held_by": "1 bond between its N and the face's Cu", "shortest_distances_Å": {"its N to the face's Cu": 2.21}, "bader_charge_of_the_bound_molecule_e": 0.06, "binding_energy_eV": {"r²SCAN+rVV10": -1.18, "rev-vdW-DF2": -0.86, "optB88-vdW": -0.96, "spread": "0.32 eV (27%)"}, "vibrations": "calculated", "desorption": {"log10_prefactor_per_second_at_250_C": 17.2, "log10_rate_constant_per_second": {"r²SCAN+rVV10": [4.3, 6.8, 8.4], "rev-vdW-DF2": [8.1, 9.8, 11.0], "optB88-vdW": [6.9, 8.9, 10.2], "spread": [3.8, 3.0, 2.6]}}}, "fastest_reaction_by_r²SCAN+rVV10_at_250_C": {"equation": "aniline → NHPh* + H*, by N–H scission", "doubts": ["Some of these results are doubtful; see the notes after them."], "sort": "scission of its N–H bond", "lengths_at_its_top_Å": {"N–H, parting": 1.62}, "bader_charge_of_the_gas's_atoms_at_its_end_e": -0.78, "reaction_energy_eV": {"r²SCAN+rVV10": -0.78, "rev-vdW-DF2": -0.26, "optB88-vdW": -0.29, "spread": "0.52 eV (67%)"}, "vibrations": "calculated", "log10_prefactor_per_second_at_250_C": 12.5, "notes_on_the_results": {"doubts": ["By r²SCAN+rVV10 at 250 °C its H could return within a second, so its rate holds only if that H is carried off.", "Its reaction energy is that of a lower form of the product, to which no way was calculated."]}}, "other_reactions": [{"equation": "aniline → C₆H₆N* + H*, by C–H scission", "r²SCAN+rVV10": {"reaction_energy_eV": -0.48}}]}, "HfO₂": {"cell": "1.19 nm², 105 atoms before the gas, 1×1 k-points and 540 eV", "whole_molecule": {"held_by": "1 bond between its N and the face's Hf and 1 hydrogen bond between its H and the face's O", "shortest_distances_Å": {"its N to the face's Hf": 2.45, "its H to the face's O": 1.93}, "bader_charge_of_the_bound_molecule_e": 0.05, "binding_energy_eV": {"r²SCAN+rVV10": -1.4, "rev-vdW-DF2": -1.18, "optB88-vdW": -1.42, "HSE06-D3(BJ)": -1.54}, "vibrations": "calculated", "desorption": {"log10_prefactor_per_second_at_250_C": 18.3, "log10_rate_constant_per_second": {"r²SCAN+rVV10": [3.1, 6.0, 8.0], "rev-vdW-DF2": [5.7, 8.1, 9.7], "optB88-vdW": [2.8, 5.8, 7.8], "HSE06-D3(BJ)": [1.4, 4.7, 6.9], "ωB97M-V": [1.9, 5.1, 7.2], "spread": [4.3, 3.4, 2.8]}}}, "fastest_reaction_by_r²SCAN+rVV10_at_250_C": {"equation": "OH* + aniline → NHPh* + H₂O", "sort": "condensation of its N–H with the face's O–H group", "lengths_at_its_top_Å": {"N–H, parting": 1.44, "H–O, forming": 1.11, "Hf–N, forming": 2.28}, "reaction_energy_with_the_by_product_in_the_gas_eV": {"r²SCAN+rVV10": 0.28, "rev-vdW-DF2": 0.39, "optB88-vdW": 0.29, "HSE06-D3(BJ)": 0.1, "ωB97M-V": 0.25, "spread": "0.29 eV (104%)"}, "desorption_barrier_of_the_by_product_eV": {"r²SCAN+rVV10": 0.63, "rev-vdW-DF2": 0.58, "optB88-vdW": 0.65, "HSE06-D3(BJ)": 0.58, "ωB97M-V": 0.6, "spread": "0.07 eV (11%)"}, "vibrations": "calculated", "log10_prefactor_per_second_at_250_C": 13.2}, "other_reactions": [{"equation": "aniline → aniline*, which only swaps a proton with the face", "doubts": ["Some of these results are doubtful; see the notes after them."], "r²SCAN+rVV10": {"reaction_energy_eV": -1.37}, "notes_on_the_results": {"doubts": ["At 250 °C its product mostly falls back.", "Its saddle is very loose, or another motion's.", "Bonds other than its own changed too, and the energies include that.", "Its product is the whole molecule again, so its energy is no scission's, and its rate is only that of the swap."]}}]}}, "inhibitor_layers": {"Cu(111)": {"form": "a layer of C₆H₆N from aniline, held by N–Cu bonds (aniline → C₆H₆N* + ½ H₂)", "height_Å": 6.4, "bonds_to_the_face": {"N–Cu": {"for_each_molecule": 2.0, "mean_Å": 2.04}}, "share_of_the_face_hidden_from_above": 1.0, "widest_opening_from_above_Å": 0.1, "widest_opening_with_one_missing_Å": 1.8, "energy_of_adding_the_first_eV": {"r²SCAN+rVV10": -0.46, "rev-vdW-DF2": -0.1, "optB88-vdW": -0.18, "spread": "0.36 eV (78%)"}, "loss_by_H₂O": {"equation": "C₆H₆N* + H₂O → aniline + OH*", "doubts": ["Some of these results are doubtful; see the notes after them."], "reaction_energy_with_the_by_product_in_the_gas_eV": {"r²SCAN+rVV10": 0.24, "rev-vdW-DF2": 0.18, "optB88-vdW": 0.34, "spread": "0.16 eV (67%)"}, "the_same_with_the_product_settled_to_a_lower_form_which_the_rates_do_not_use_eV": {"r²SCAN+rVV10": 0.1, "rev-vdW-DF2": 0.03, "optB88-vdW": 0.17, "spread": "0.14 eV (140%)"}, "vibrations": "calculated", "log10_rate_per_molecule_per_second": {"r²SCAN+rVV10": [0.7, 0.9, 1.0], "rev-vdW-DF2": [-0.9, -0.4, 0.0], "optB88-vdW": [-0.5, 0.0, 0.3], "spread": [1.6, 1.0]}, "notes_on_the_results": {"doubts": ["The layer is crowded, in that its weakest molecule gains 0.6 eV less than a lone one in r²SCAN+rVV10. Any one molecule's loss can relieve that, so a fast loss may only thin the layer."]}}, "notes_on_the_results": {"doubts": ["At 200 °C, with the inhibitor at 100 Pa and what it gives off at 0.1 Pa, this layer's free energy is about 1.2 eV a cell above that of the clean face, by r²SCAN+rVV10 and a lone molecule's thermal terms. So it would fill only with more of the inhibitor, or less of that gas."]}}, "HfO₂": {"form": "a layer of C₆H₆N from aniline, held by N–Hf bonds, in place of some of the face's OH (aniline + OH* → C₆H₆N* + H₂O)", "molecules_in_the_cell": 5, "molecules_per_nm2": 4.2, "height_Å": 4.2, "bonds_to_the_face": {"N–Hf": {"for_each_molecule": 1.6, "mean_Å": 2.26}}, "widest_opening_from_above_Å": 1.2, "widest_opening_with_one_missing_Å": 2.3, "face's_protons_left_in_the_cell": {"O–H": 3}, "energy_of_adding_the_first_eV": {"r²SCAN+rVV10": 0.23, "rev-vdW-DF2": 0.34, "optB88-vdW": 0.24, "HSE06-D3(BJ)": 0.04, "ωB97M-V": 0.19, "spread": "0.30 eV (130%)"}, "loss_by_heat": {"equation": "C₆H₆N* + H* → aniline", "doubts": ["Some of these results are doubtful; see the notes after them."], "reaction_energy_with_the_by_product_in_the_gas_eV": {"r²SCAN+rVV10": 1.11, "rev-vdW-DF2": 0.84, "optB88-vdW": 1.06, "HSE06-D3(BJ)": 1.26, "ωB97M-V": 1.13, "spread": "0.42 eV (38%)"}, "vibrations": "calculated and estimated", "log10_rate_per_molecule_per_second": {"r²SCAN+rVV10": [4.8, 6.9], "rev-vdW-DF2": [4.3, 6.7, 8.0], "optB88-vdW": [0.9, 4.2, 6.4], "HSE06-D3(BJ)": [0.2, 3.6, 5.9], "ωB97M-V": [0.3, 3.7, 6.0]}, "notes_on_the_results": {"doubts": ["A stretch of its way has no located saddle, and a higher one may lie there.", "Its top has no imaginary vibration among the atoms that were moved, so it's very flat, or needs more of the face to move.", "The layer is crowded, in that its weakest molecule gains 0.5 eV less than a lone one in r²SCAN+rVV10. Any one molecule's loss can relieve that, so a fast loss may only thin the layer."]}}, "loss_by_H₂O": {"equation": "C₆H₆N* + H₂O → aniline + OH*", "doubts": ["Some of these results are doubtful; see the notes after them."], "reaction_energy_with_the_by_product_in_the_gas_eV": {"r²SCAN+rVV10": -0.2, "rev-vdW-DF2": -0.23, "optB88-vdW": -0.03, "HSE06-D3(BJ)": 0.04, "ωB97M-V": -0.04, "spread": "0.27 eV (135%)"}, "vibrations": "calculated", "log10_rate_per_molecule_per_second": {"r²SCAN+rVV10": [4.2, 4.4, 4.0], "rev-vdW-DF2": [3.8, 3.4, 3.1], "optB88-vdW": [4.4, 4.0, 3.7], "HSE06-D3(BJ)": [3.1, 2.9, 2.7], "ωB97M-V": [3.3, 3.4, 3.1]}, "notes_on_the_results": {"doubts": ["A stretch of its way has no located saddle, and a higher one may lie there.", "One of its bonds parts where no saddle was located, so its saddle is that of another stage.", "The layer is crowded, in that its weakest molecule gains 0.5 eV less than a lone one in r²SCAN+rVV10. Any one molecule's loss can relieve that, so a fast loss may only thin the layer."]}}, "notes_on_the_results": {"doubts": ["At 200 °C, with the inhibitor at 100 Pa and what it gives off at 0.1 Pa, this layer's free energy is about 1.2 eV a cell above that of the clean face, by r²SCAN+rVV10 and a lone molecule's thermal terms. So it would fill only with more of the inhibitor, or less of that gas."]}}}, "precursor_on_a_full_layer": {"Cu(111)": {"note": "These take the layer as given, though r²SCAN+rVV10 doesn't show it to stay at 350 °C.", "cell": "1.48 nm², with 212 atoms in the slab and its layer, 2×2 k-points and a cutoff of 540 eV", "whole_molecule": {"held_by": "no bond or hydrogen bond, going by distances", "shortest_distances_Å": {"its O to an inhibitor's H": 2.52}, "height_of_its_Hf_above_the_undisturbed_layer's_highest_heavy_atom_Å": 4.1, "bader_charge_of_the_bound_molecule_e": -0.22, "binding_energy_eV": {"r²SCAN+rVV10": -0.49, "rev-vdW-DF2": -0.46, "optB88-vdW": -0.67, "spread": "0.21 eV (43%)"}, "vibrations": "estimated", "desorption": {"log10_rate_constant_per_second": {"r²SCAN+rVV10": ["at once", "at once", "at once"], "rev-vdW-DF2": ["at once", "at once", "at once"], "optB88-vdW": [11.0, "at once"]}}}, "fastest_reaction_by_r²SCAN+rVV10_at_250_C": {"equation": "Hf(NO₃)₄ → HfN₄O₁₂*, with its ring open", "doubts": ["Some of these results are doubtful; see the notes after them."], "sort": "scission of its N–O bond", "lengths_at_its_top_Å": {"N–O, parting": 1.52}, "vibrations": "estimated", "log10_prefactor_per_second_at_250_C": 11.8, "notes_on_the_results": {"doubts": ["By r²SCAN+rVV10 at 250 °C its product mostly falls back, so its rate rests on the assumed further step, and would be higher if that is quicker.", "Its saddle wasn't followed down to the reactants and the products.", "The search drew one of the face's own Cu atoms 5.8 Å up, and the energies include that. No barrier to that was calculated.", "The search drew one of the face's own Cu atoms 6.4 Å up in the products, and the energies include that. No barrier to that was calculated.", "The single point of the reaction's top lies 0.30 eV below the run that made its structure, so the two are probably in different electronic states."]}}}, "HfO₂": {"note": "These take the layer as given, though r²SCAN+rVV10 doesn't show it to stay at 150 or 250 or 350 °C.", "cell": "1.19 nm², with 160 atoms in the slab and its layer, 1×1 k-points and a cutoff of 540 eV", "whole_molecule": {"held_by": "no bond or hydrogen bond, going by distances", "shortest_distances_Å": {"its O to an inhibitor's H": 2.51}, "height_of_its_Hf_above_the_undisturbed_layer's_highest_heavy_atom_Å": 1.4, "bader_charge_of_the_bound_molecule_e": -0.06, "binding_energy_eV": {"r²SCAN+rVV10": -0.51, "rev-vdW-DF2": -0.44, "optB88-vdW": -0.69, "HSE06-D3(BJ)": -0.52, "spread": "0.25 eV (49%)"}, "vibrations": "estimated", "desorption": {"log10_rate_constant_per_second": {"r²SCAN+rVV10": [12.9, "at once", "at once"], "rev-vdW-DF2": ["at once", "at once", "at once"], "optB88-vdW": [10.7, 12.1, 12.9], "HSE06-D3(BJ)": [12.8, "at once", "at once"]}}}}}, "precursor_on_a_layer_with_one_molecule_missing": {"Cu(111)": {"note": "These take the layer as given, though r²SCAN+rVV10 doesn't show it to stay at 350 °C.", "cell": "1.48 nm², with 199 atoms in the slab and its layer, 2×2 k-points and a cutoff of 540 eV", "whole_molecule": {"held_by": "no bond or hydrogen bond, going by distances", "shortest_distances_Å": {"its O to an inhibitor's H": 2.49}, "height_of_its_Hf_above_the_undisturbed_layer's_highest_heavy_atom_Å": 3.2, "bader_charge_of_the_bound_molecule_e": -0.21, "binding_energy_eV": {"r²SCAN+rVV10": -0.5, "rev-vdW-DF2": -0.44, "optB88-vdW": -0.69, "spread": "0.25 eV (50%)"}, "vibrations": "estimated", "desorption": {"log10_rate_constant_per_second": {"r²SCAN+rVV10": ["at once", "at once", "at once"], "rev-vdW-DF2": ["at once", "at once", "at once"], "optB88-vdW": [10.8, 12.1, 13.0]}}}, "fastest_reaction_by_r²SCAN+rVV10_at_250_C": {"doubts": ["Some of these results are doubtful; see the notes after them."], "sort": "scission of its N–O bond", "vibrations": "estimated", "log10_prefactor_per_second_at_250_C": 10.7, "notes_on_the_results": {"doubts": ["A constrained structure stands in for its transition state, so its rate is rough.", "Its top is a structure with the whole precursor held where its way in between the inhibitors was hardest in the learned potential. That top, and so the barrier, are those of getting in between the inhibitors, and not of the change in bonds."]}}, "other_reactions": [{"equation": "[C₆H₆N]* + Hf(NO₃)₄ → NO₃* + [C₆H₆N]Hf(NO₃)₃, where the inhibitor's group is in square brackets", "doubts": ["Its way in between the inhibitors wasn't followed all the way from the gas, and may have a higher point.", "Some of these results are doubtful; see the notes after them."], "r²SCAN+rVV10": {"reaction_energy_with_the_by_product_in_the_gas_eV": 0.81}, "notes_on_the_results": {"doubts": ["Its saddle wasn't followed down to the reactants and the products.", "The surface without what leaves was built afresh from the undisturbed layer, which gave a lower form than the search's own. No path to that form was searched.", "The search drew one of the face's own Cu atoms 2.1 Å up, and the energies include that. No barrier to that was calculated."]}}]}}, "comparison": {"about": "These are calculated steps on ideal slabs, and no forecast of whether or where a film grows, even where the methods agree. A rule that we built on such steps called 22 of 50 published cases of selective deposition rightly (44%), where always saying “no selectivity” gets 25. What follows comes from the same states as the rates above. The precursor's uptake is how often an empty site gains it for at least a second. Where the bound molecule stays that long, every collision is assumed to count, less any that a calculated saddle before that state turns back. Otherwise it's the collisions times the chance of its likeliest reaction that leaves its central atom there. It has a range where a product can fall back or carry that atom off, or where the whole molecule, if it ignored its neighbours, would fill most sites but leaves within a second, as the further step that uses that state up takes a second or no time. Where r²SCAN+rVV10 has a by-product leave within that second, its calculated exit is the further step, and gives no range. By our own criterion the inhibitor stays where a lone molecule takes the layer's form within 100 s at 100 Pa, and then can't return to the gas within a second. A form that loses an H to a metal, or an acidic one to a bare metallic nitride's N or a metal's adsorbed O (whose hop to the metal is assumed), stays instead unless it's over 0.2 eV uphill in free energy, with that H adsorbed or gone as H₂ at 0.1 Pa, and always where we lack the H's energy. The layer is then taken to be complete, unless heat removes one of its molecules, or takes one over the top of a scission on a metal (other than a β hydrogen's), within a second, which may only thin it, and the precursor then has no rate. Nor has it where a form that wouldn't last crosses such a top, or loses one of two fragments other than H, sooner than it returns to the gas. Otherwise, where no form stays the surface is taken to be clean, though a few molecules may still break there, and where only another form does, whose layer wasn't calculated, the precursor has no rate. A layer is full by our own cut-off on what a further molecule gains, and a missing molecule's site is as it was before the inhibitor came. Further bonds, cross-links and reactions of a molecule's leftover ligands are left out, and only a few sorts of loss were searched. A form that has given off a by-product is assumed not to return, though on a hydroxylated oxide it might, by taking a neighbouring OH's proton.", "the_inhibitor's_fate": {"Cu(111)": {"note": "These leave out its decomposition, which has no calculated rate.", "r²SCAN+rVV10": ["stays but may not fill its layer", "stays only if its by-product can't return", "doesn't stay"], "rev-vdW-DF2": ["doesn't stay", "doesn't stay", "doesn't stay"], "optB88-vdW": ["doesn't stay", "doesn't stay", "doesn't stay"]}, "HfO₂": {"r²SCAN+rVV10": ["thins or decomposes", "thins or decomposes", "thins or decomposes"], "rev-vdW-DF2": ["thins or decomposes", "thins or decomposes", "thins or decomposes"], "optB88-vdW": ["thins or decomposes", "thins or decomposes", "thins or decomposes"], "HSE06-D3(BJ)": ["thins or decomposes", "thins or decomposes", "thins or decomposes"], "ωB97M-V": ["reacts too slowly to stay", "thins or decomposes", "thins or decomposes"]}}, "log10_of_the_precursor's_uptake_on_Cu(111)_over_that_on_HfO₂": {"without the inhibitor": {"r²SCAN+rVV10": [0.0, 0.0, 0.0], "rev-vdW-DF2": [0.0, 0.0, 0.1], "optB88-vdW": [0.0, 0.0, 0.0], "spread": [0.0, 0.0, 0.1]}}, "at_250_C": {"the inhibitor": "By r²SCAN+rVV10, on Cu(111) the inhibitor stays only if its by-product can't return, and on HfO₂ it thins or decomposes. On Cu(111) the layer's form lasts only if the H that it loses is carried off. On Cu(111) H₂O removes a better-held molecule of the layer in about 10^-1 s (C₆H₆N* + H₂O → aniline + OH*, +0.2 eV), which may only thin it, as it's crowded. What that leaves can differ from the calculated gap. On Cu(111) the full layer's free energy is about 1.7 eV a cell above that of the clean face, with its by-product at 0.1 Pa, so it may not fill. On Cu(111) no rate is given for the layer's loss by heat. On HfO₂ heat removes a better-held molecule of the layer in very roughly 10^-5 s (C₆H₆N* + H* → aniline, +1.1 eV). What that leaves can differ from the calculated gap. On HfO₂ H₂O removes a better-held molecule of the layer in very roughly 10^-4 s (C₆H₆N* + H₂O → aniline + OH*, -0.2 eV). What that leaves can differ from the calculated gap. By rev-vdW-DF2 and optB88-vdW, on Cu(111) it doesn't stay.", "without the inhibitor": "By r²SCAN+rVV10, on Cu(111) the precursor is taken up by reacting (Hf(NO₃)₄ → HfN₄O₁₂*, with its ring open), at about 10^4 s⁻¹. On Cu(111) DFT didn't search for a barrier on the way to that path's start, so the rate may be too high. On HfO₂ the precursor binds by 2.5 eV and stays, and is assumed to be taken up at every collision, which is an upper limit, as any barrier on its way in is left out. Its calculated uptake is within tenfold on the two by all 3 methods. It's over 1 s⁻¹ on both by all 3 methods."}}, "run_times": {"about": "Measured hours of all the calculations that this pair draws on, most of which other records share. A card is a GPU.", "programs": ["dft", "dft", "PET-MAD-S 1.6.0", "dft-python", "simple-dftd3 1.7"], "r²SCAN+rVV10": {"core_hours": 1777.02, "card_hours": 0.11}, "rev-vdW-DF2": {"core_hours": 251.82}, "optB88-vdW": {"core_hours": 248.78}, "HSE06-D3(BJ)": {"core_hours": 175.19, "card_hours": 0.15}, "ωB97M-V": {"core_hours": 268.26, "card_hours": 0.29}, "searches, and other runs": {"core_hours": 1168.21, "card_hours": 0.43}}}